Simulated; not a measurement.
{"formula": "ZrCu4Ag", "space_group": "F-43m", "property": "dilute substitutional solute", "of": {"solute": "Al"}, "method": {"name": "r²SCAN supercell, relaxed in a fixed cell and corrected for its strain", "program": "dft", "known_error": "In pure non-magnetic metals, plain r²SCAN missed 22 measured heats of solution by 0.13 eV on average and up to 0.5, 32 changes of volume by 0.6 Å³ and up to 3.8, with transition metals' the worst, and 18 bindings with a vacancy by 0.07 eV and up to 0.2, and all three heats at saturation were 0.3 to 0.7 eV too high; no compound was checked."}, "notes": ["One atom of Al took the place of one of Cu or Ag or Zr in a supercell of 48 atoms that repeats every 9.8 Å, and the atoms were relaxed in the fixed cell. Each of three unlike sites was calculated."], "structure": {"cell": {"a": 6.935}, "sites": [["Zr", "4a", 0, 0, 0], ["Cu", "16e", 0.6244, 0.6244, 0.6244], ["Ag", "4c", 0.25, 0.25, 0.25]], "relaxed_in": "r²SCAN", "starting_structure": "a calculated one from the Materials Project"}, "values": {"replaces": "Cu", "heat_of_solution_from_its_element_eV": -0.89, "chemical_potential_of_the_replaced_atom_for_that_heat_from_its_element_eV": -0.18, "heat_of_solution_at_saturation_eV": 0.09, "change_of_volume_Å3_per_solute_atom": 3.1}, "ground_state": {"method": "r²SCAN", "program": "dft", "energy_above_hull_meV_per_atom": 0, "magnetic_order": "none"}, "notes_on_the_results": {"notes": ["Its heat of solution on Cu is −0.89 eV, counted from fcc Al (space group Fm-3m), so dissolving it gives off heat. That is for the growth of the host that favours the solute most, with a chemical potential, counted from the element at 0 K, of −0.18 eV for Cu, in equilibrium with solid ZrAg from the Materials Project. The heat would be −0.65 eV on Ag and −0.02 eV on Zr, in the growth that favours each. So those differences needn't be site preferences. The Al prefers the site of Cu to that of Ag by 0.37 eV where the host is grown poorest in Cu, the site of Cu to that of Ag by 0.06 eV where it is poorest in Ag, and the site of Cu to that of Ag by 0.19 eV where it is poorest in Zr. At saturation the heat on Cu is 0.09 eV, with chemical potentials, counted from the elements at 0 K, of −0.80 eV for Al and 0.00 eV for Cu, in equilibrium with elemental Ag, solid Cu₁₀Al₃ (structure by analogy) and solid Zr₆Cu₁₆Al₇ from the Materials Project. That heat depends on how stable solid Cu₁₀Al₃ really is, for which only a predicted structure was used. The higher the heat at saturation, the less dissolves.", "With the Al on Cu, relaxing moves the nearest atoms: 6 Cu by under 0.01 Å; 3 Ag by 0.01 Å inwards; 3 Zr by 0.10 Å outwards. The Al stays on the site, and as nearest neighbours has 6 Cu at 2.46 Å, 3 Ag at 2.86 Å and 3 Zr at 2.97 Å. By the cell's stress and the host's bulk modulus, each atom of Al would swell the crystal by 3.1 Å³, or 23% of a mean atom's volume. This state has no moments, and no run started with one on the solute.", "On Ag the Al would change the volume by −0.9 Å³, and has 12 Cu at 2.85 Å and 4 Zr at 3.06 Å. On Zr it would change the volume by −4.2 Å³, and has 12 Cu at 2.84 Å and 4 Ag at 2.98 Å.", "No site between the atoms was calculated. Each cell was relaxed again after the Al had been pushed 0.3 Å off its place, so that no symmetry could hold it. That gained no more than 0.02 eV. A lower form may still have been missed. Zero-point motion and the entropy of vibrations are left out."]}, "run_times": {"this_property": ["Choice of a supercell: 3 s on 16 vCPUs (AMD EPYC).", "r²SCAN single point (6 atoms, 12×12×12 k-mesh): 15 s on 4 vCPUs (Intel Xeon 6975P-C).", "r²SCAN single point, 2 runs (6 atoms, 12×12×12 k-mesh): 16 s each on 4 vCPUs (AMD EPYC).", "r²SCAN single point, 6 runs (48 atoms): from 26 s (3×3×3 k-mesh, spin-polarised) to 1.7 min (6×6×6 k-mesh) on 16 vCPUs (AMD EPYC), summing to 4.9 min.", "r²SCAN relaxation in a fixed cell, 9 runs (48 atoms, 3×3×3 k-mesh): from 16 s (3 steps) to 75 s (4 steps) on 16 vCPUs (AMD EPYC), summing to 5.6 min.", "Together these used 2.9 vCPU-hours.", "Its runs, timed or not, include those on the perfect crystal, but not any shared ones behind its elements' energies and its competing phases."]}}